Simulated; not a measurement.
{"formula": "SrP7", "space_group": "P2_1/c", "property": "surface energy and band edges", "of": {"face": "(1 0 -2)", "termination": "Sr, with P at 0.16 Å beneath it as cut"}, "method": {"name": "r²SCAN on a slab, with HSE06 for the band edges that are marked so", "program": "dft", "known_error": "In our tests on ten faces, ionisation energies were on average 0.4 eV off in HSE06 and 0.8 in r²SCAN, and up to 1.1 and 1.7 too low (MgO), and seven faces' affinities 0.3 and 0.4 eV off on average, and up to 0.9 and 1.2; the surface energy is untested."}, "notes": ["The cut breaks 11.6 Sr–P (3.20 to 3.39 Å) bonds per nm², for the two new faces together.", "The slab is bare and stoichiometric. A learned potential (PET-OMat) chose its cut and starting positions, from which r²SCAN relaxed it, with its middle held. A reconstruction may have been missed.", "The remaining notes are on the crystal's structure and ground state.", "The gap in r²SCAN is typically 20 to 30% too narrow, by our tests."], "values": {"surface_energy_J_per_m2": 0.36, "ionisation_energy_eV": 4.06, "electron_affinity_eV": 2.8, "ionisation_energy_hse06_eV": 4.34, "electron_affinity_hse06_eV": 2.64, "gap_at_face_eV": 1.26, "tensile_surface_stress_averaged_over_directions_N_per_m": 0.2, "outer_atoms_move_out_from_slab_middle_A": {"Sr": -0.25}}, "structure": {"cell": {"a": 10.847, "b": 5.758, "c": 13.675, "beta": 124.22}, "sites": [["Sr", "4e", 0.2475, 0.1066, 0.2868], ["P", "4e", 0.0003, 0.537, 0.9199], ["P", "4e", 0.0432, 0.2033, 0.8699], ["P", "4e", 0.2125, 0.0526, 0.0433], ["P", "4e", 0.2157, 0.7053, 0.975], ["P", "4e", 0.3708, 0.5936, 0.277], ["P", "4e", 0.4119, 0.5638, 0.1378], ["P", "4e", 0.4167, 0.2163, 0.0708]], "relaxed_in": "r²SCAN", "starting_structure": "a guess, made by putting other elements into another crystal's structure, and relaxing or resizing it with learned potentials", "slab": {"atoms": 96, "thickness_A": 20.4, "surface_cell": {"a": 5.76, "b": 18.0, "gamma": 90.0}}}, "ground_state": {"method": "r²SCAN", "program": "dft", "energy_above_hull_meV_per_atom": 0, "magnetic_order": "none"}, "run_times": {"this_property": ["The learned potential PET-OMat, first guess at the structure, which DFT may not use (32 atoms): 12 s on 4 vCPUs (Intel Xeon).", "The learned potential PET-OMat, screening and relaxations of candidate slabs, 3 runs (at most 128 atoms): from 71 s (1 face) to 8.2 min (13 faces) on 16 vCPUs, summing to 11 min.", "r²SCAN relaxation in a fixed cell, 10 runs (cell with vacuum): from 13 s (64 atoms, 3 k-points, 6 steps) to 3.2 min (64 atoms, 28 k-points, 7 steps) on 16 vCPUs, summing to 8.6 min.", "r²SCAN single point, 15 runs: from 13 s (32 atoms, 45 k-points) to 1.8 min (96 atoms, 8 k-points, cell with vacuum) on 16 vCPUs, summing to 11 min.", "r²SCAN single point (32 atoms, 6 k-points, cell with vacuum): 49 s on 4 vCPUs (Intel Xeon).", "r²SCAN single point with band energies, 3 runs: from 6 s (32 atoms, 30 k-points, bands at 1 k-point) to 3.4 min (96 atoms, 8 k-points, bands at 18 k-points, cell with vacuum) on 16 vCPUs, summing to 4.3 min.", "r²SCAN single point with band energies (32 atoms, 12 k-points, bands at 1 k-point): 35 s on 4 vCPUs (Intel Xeon).", "HSE06 single point with band energies (32 atoms, 18 k-points, bands at 5 k-points): 51 s on 32 vCPUs (Intel Xeon).", "HSE06 single point, 4 runs (cell with vacuum): from 1.8 min (32 atoms, 8 k-points) to 2.4 min (64 atoms, 3 k-points) on 16 vCPUs (Intel Xeon), summing to 8.4 min.", "Together these used 12 vCPU-hours.", "These runs were for 4 cuts of its faces together."]}}